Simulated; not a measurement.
{"formula": "SrMn(PO4)2", "space_group": "P-3", "property": "orbital make-up of the electronic states", "method": {"name": "r²SCAN+U (U = 1.7 eV on Mn), with Löwdin's projections of the states", "program": "our DFT code", "known_error": "In our tests on eleven compounds of Cr to Ni, VASP's U, which acts on other orbitals than our DFT code's, gave the d states 1 to 9 points more of the valence edge, in one made the lowest empty state another band's, and moved the d states' centre up by up to 0.4 eV and the anion's p down by up to 0.6 in the five where those were compared, while another choice of orbitals often changes a share by 10 to 60% of itself."}, "notes": ["Our DFT code projects the states on free atoms' orbitals, made orthogonal by Löwdin's method, and our own script averages over energy, so counts and shares are approximate.", "A shell's centre is the mean energy of the middle 80% of its filled states, over all its element's atoms, and its marks are the means around their 10% and 90% points. Its count includes its share of the bonds, so a formally empty shell has one too.", "What a shell has below the lowest energy that is counted, as in the 2s bands of N, O and F, is left out, so its count can be short.", "Energies are from the valence-band top, and states are counted down to −12 eV. A shell may have gaps between its marks, so its centre is a mean and needn't be a level. Weight in a distant band can pull a mark far out, and the centre too.", "The U lowers the filled states of the shell that it acts on and raises the empty ones, so these figures depend on its size.", "The shares of the highest filled and the lowest empty state are means over any states that are degenerate with them. Those within 0.3 eV can differ, since a flatter band nearby can outweigh that state.", "The rest of the states lies in shells that aren't named, such as most elements' outer s, or in no orbital, as between the atoms. Most metals' empty p shells aren't projected on, so their neighbours' counts and shares take in part of that weight.", "The empty d shell of Sr is projected on for the shares, and not for the counts.", "The d shell of Sr is wide enough to take in part of the neighbours' states, so its weight in the filled states can be too high.", "The remaining notes are on the crystal's structure and ground state.", "In our tests on oxides, the gap in r²SCAN with a U missed measured ones by 0.5 eV on average, and was about as often too wide as too narrow.", "r²SCAN+U can choose the wrong magnetic order, or give one to a crystal that really has none."], "caution": "The crystal's structure or ground state is in some doubt; see the notes after the results.", "structure": {"cell": {"a": 4.75, "c": 7.247}, "sites": [["Sr", "1a", 0, 0, 0], ["Mn", "1b", 0, 0, 0.5], ["P", "2d", "1/3", "2/3", 0.2756], ["O", "2d", "1/3", "2/3", 0.067], ["O", "6g", 0.0504, 0.3358, 0.3415]], "relaxed_in": "r²SCAN+U (U = 1.7 eV on Mn)", "starting_structure": "a calculated one from the Alexandria database"}, "values": {"filled_shells": {"Mn 3d": {"electrons_per_atom": 4.7, "centre_eV": -4.22, "lower_mark_eV": -6.8, "upper_mark_eV": -1.4}, "P 3p": {"electrons_per_atom": 1.0, "centre_eV": -4.97, "lower_mark_eV": -6.7, "upper_mark_eV": -2.3}, "O 2p": {"electrons_per_atom": 5.0, "centre_eV": -2.76, "lower_mark_eV": -6.6, "upper_mark_eV": -0.4}}, "shares_within_0.3_eV_of_the_valence_band_top_percent": {"O 2p": 94, "Mn 3d": 3, "Sr 4d": 1, "P 3p": 1, "the rest": 2}, "shares_within_0.3_eV_of_the_conduction_band_bottom_percent": {"Mn 3d": 52, "O 2p": 38, "P 3p": 1, "the rest": 9}, "shares_of_the_highest_filled_state_percent": {"O 2p": 97, "Mn 3d": 2, "the rest": 1}, "shares_of_the_lowest_empty_state_percent": {"Mn 3d": 53, "O 2p": 36, "P 3p": 2, "the rest": 9}, "other_spins_edge_below_the_valence_band_top_eV": 0.05, "other_spins_edge_above_the_conduction_band_bottom_eV": 0.7, "top_and_bottom_have_opposite_spins": false}, "ground_state": {"method": "r²SCAN+U", "program": "our DFT code", "energy_above_hull_meV_per_atom": 16, "magnetic_order": "ferromagnetic", "kind_of_order_is_decided_in_this_method": false}, "notes_on_the_results": {"notes": ["The remaining notes are on the crystal's structure and ground state.", "The crystal lies 16 meV per atom above another structure of this formula, one from OQMD in space group C2/m.", "The magnetic order is undecided, since the lowest states are too close to rank with confidence."]}, "run_times": {"this_property": ["Our DFT code, r²SCAN+U single point with density of states, 2 runs (12 atoms, 144 k-points, 1,568-point k-mesh for the density of states, spin-polarised): 24 to 31 s each on 16 vCPUs (AMD EPYC).", "Of these, the runs added for the analysis of the shells (methods run: r²SCAN+U) used 8.3 vCPU-minutes.", "Of these, the runs added for the analysis of the band edges (methods run: r²SCAN+U) used 6.4 vCPU-minutes.", "A calculation may also rest on runs that weren't added for it."]}}